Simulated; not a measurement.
{"formula": "NiPd", "space_group": "Pmma", "property": "relaxed structure and formation energy", "method": {"name": "r²SCAN", "program": "dft", "known_error": "On magnetic metals in our tests, it missed measured formation enthalpies by 0.08 eV per atom and volumes by 2% on average. Its competing phases and elements may have used any of our builds. Put on one zero, their energies agreed within 0.13 meV per atom in nine of ten, but about one magnetic run in fifty ended in another state."}, "notes": ["A learned potential took the relaxation's first steps, and DFT finished it. No distortion of lower symmetry was looked for, except any that an order of spins or orbitals brings, so the crystal may be unstable against one.", "The hull is built from a list of measured and predicted phases of these elements, in the same method. Most of those were relaxed by a learned potential and then loosely by DFT, which in a few left the potential's cell as it was.", "In our tests the cohesive energies of 22 transition metals missed by 0.4 eV per atom on average, and a compound carries its elements' errors in proportion.", "The states at the Fermi level are averaged over about 0.1 eV.", "A label such as Ni1 counts that element's sites, in the structure's order.", "The formation energy is relative to ferromagnetic fcc Ni and fcc Pd (ferromagnetic in r²SCAN, unlike the real metal; the moments lower that metal by about 10 meV per Pd atom).", "r²SCAN can give a metal moments that are too large, or that the real one lacks, and can choose the wrong order."], "values": {"formation_energy_eV_per_atom": 0.029, "energy_above_hull_meV_per_atom": 44, "cohesive_energy_eV_per_atom": 4.35, "band_gap_eV": 0.0, "states_at_fermi_level_per_eV_per_atom": 0.87, "unenhanced_sommerfeld_coefficient_mJ_per_K2_per_mol_of_atoms": 2.05, "density_g_per_cm3": 10.53, "volume_Å3_per_atom": 13.02, "magnetic_order": "ferromagnetic", "kind_of_order_is_decided_in_this_method": true, "net_moment_μB_per_formula_unit": 1.24, "dimensions_of_bonding": 3, "is_polar": false, "nearest_neighbours_Å": {"Ni–Pd": 2.56}, "neighbours": {"Ni1": "8 Pd (2 at 2.56, 4 at 2.65 and 2 at 2.68 Å) and 4 Ni (2 at 2.64 and 2 at 2.70 Å) [anticuboctahedron]", "Ni2": "8 Pd (2 at 2.59, 2 at 2.60 and 4 at 2.62 Å) and 4 Ni (1 at 2.64, 2 at 2.70 and 1 at 2.76 Å) [cuboctahedron]", "Pd1": "8 Ni (2 at 2.56, 4 at 2.60 and 2 at 2.68 Å) and 4 Pd at 2.70 Å [anticuboctahedron]", "Pd2": "8 Ni (2 at 2.59, 4 at 2.62 and 2 at 2.65 Å) and 4 Pd (3 at 2.70 and 1 at 2.71 Å) [cuboctahedron]"}, "lowest_mixture_of_other_formulas": [{"formula": "NiPd3", "space_group": "P4/mmm", "share_of_atoms": 0.667, "formation_energy_eV_per_atom": -0.023, "structure_is_by_analogy": true}, {"formula": "Ni", "share_of_atoms": 0.333}], "energy_above_that_mixture_meV_per_atom": 44}, "structure": {"cell": {"a": 12.87, "b": 2.704, "c": 4.489}, "sites": [["Ni", "2e", 0.25, 0, 0.0348], ["Ni", "4i", 0.0845, 0, 0.6893], ["Pd", "2f", 0.25, 0.5, 0.5504], ["Pd", "4j", 0.0818, 0.5, 0.1904]], "relaxed_in": "r²SCAN", "before_relaxation": {"source": "a calculated one from the Alexandria database", "space_group": "Pmma", "cell": {"a": 13.043, "b": 2.709, "c": 4.522}, "sites": [["Ni", "2e", 0.25, 0, 0.0384], ["Ni", "4i", 0.0824, 0, 0.6813], ["Pd", "2f", 0.25, 0.5, 0.5518], ["Pd", "4j", 0.0837, 0.5, 0.1816]]}}, "notes_on_the_results": {"notes": ["Another structure of this formula, one from the Materials Project in space group R-3m, lies 5 meV per atom above the crystal, which counts as a tie, and has nearly the same volume."]}, "run_times": {"relaxation_and_ground_state": ["The learned potential PET-OMat, first guess at the structure, which DFT may not use (12 atoms): 9 s on 4 vCPUs (AMD EPYC).", "r²SCAN single point, 2 runs (12 atoms): 22 s (308 k-points, light settings) and 23 s (56 k-points, spin-polarised) on 4 vCPUs (AMD EPYC).", "r²SCAN single point, 22 runs (spin-polarised): from 13 s (12 atoms, 308 k-points, light settings) to 2.6 min (48 atoms, 84 k-points, light settings) on 16 vCPUs (AMD EPYC), summing to 14 min.", "r²SCAN relaxation, 4 runs (spin-polarised): from 24 s (12 atoms, 240 k-points, 6 steps) to 75 s (24 atoms, 147 k-points, 6 steps) on 16 vCPUs (AMD EPYC), summing to 3.3 min.", "r²SCAN single point (24 atoms, 180 k-points, spin-polarised, light settings): 92 s on 16 vCPUs (AMD EPYC).", "r²SCAN single point with band energies (12 atoms, 576 k-points, bands at 277 k-points, spin-polarised): 41 s on 16 vCPUs (AMD EPYC).", "Together these used 5.2 vCPU-hours."]}}